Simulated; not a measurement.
{"formula": "La2Co2SnSi", "space_group": "P4mm", "property": "electric field gradients and quadrupole couplings", "method": {"name": "r²SCAN", "program": "dft", "known_error": "In our tests on 74 crystals, none a known magnet or with a U, 83 quadrupole couplings lay typically 10% from the measured ones, but small ones can be far off, and in four salts with nearly degenerate d orbitals Fe's Mössbauer splittings were mostly 1.6 to 3 times too large."}, "notes": ["The gradients are for atoms at rest. Vzz is the tensor's principal value of largest size. A coupling is the size of eQVzz/h, for the isotope's tabulated quadrupole moment Q (Stone, IAEA, INDC(NDS)-0833, 2021). A site's number counts its element's sites in the structure's order.", "Spin–orbit coupling is left out, which can move the gradients at and beside Sn. In our tests it moved some heavy elements' by next to nothing, and Bi's in Bi₂Se₃ by over half.", "The gradients are those of the magnetic state, whose order, uneven filling of the orbitals or slight distortion can give a site a gradient or an asymmetry that the structure's symmetry forbids. Where it makes a site's atoms differ, the largest is given. An NQR line leaves out the hyperfine field of that order, which would split it.", "The remaining notes are on the crystal's structure and ground state.", "r²SCAN puts the magnetic metals Cr, Fe and Co too low in energy beside many of their compounds, so one that has been made can seem unstable, most of all where that element is among its competing phases.", "r²SCAN can give a metal moments that are too large, or that the real one lacks, and can choose the wrong order."], "caution": "Some of these results are doubtful; see the notes after them.", "values": {"sites": {"La1": {"Vzz_1e21_V_per_m2": 1.34, "asymmetry": 0.0, "isotope": "139La", "quadrupole_coupling_size_MHz": 6.69, "highest_NQR_line_MHz": 1.43}, "La2": {"Vzz_1e21_V_per_m2": 4.71, "asymmetry": 0.0, "isotope": "139La", "quadrupole_coupling_size_MHz": 23.5, "highest_NQR_line_MHz": 5.03}, "Co": {"Vzz_1e21_V_per_m2": 0.75, "asymmetry": 0.11, "Vzz_axis": "at right angles to c", "isotope": "59Co", "quadrupole_coupling_size_MHz": 7.64, "highest_NQR_line_MHz": 1.63}, "Sn": {"Vzz_1e21_V_per_m2": 0.09, "asymmetry": 0.0}, "Si": {"Vzz_1e21_V_per_m2": 0.71, "asymmetry": 0.0}}}, "structure": {"cell": {"a": 4.429, "c": 6.869}, "sites": [["La", "1a", 0, 0, 0], ["La", "1b", 0.5, 0.5, 0.3932], ["Co", "2c", 0.5, 0, 0.7202], ["Sn", "1a", 0, 0, 0.5084], ["Si", "1b", 0.5, 0.5, 0.8668]], "relaxed_in": "r²SCAN", "starting_structure": "a calculated one from the Open Quantum Materials Database"}, "ground_state": {"method": "r²SCAN", "program": "dft", "energy_above_hull_meV_per_atom": 133, "magnetic_order": "ferromagnetic", "kind_of_order_is_decided_in_this_method": false}, "notes_on_the_results": {"notes": ["Among the atoms of Co, Vzz lies along 2 different directions.", "By Löwdin's projections, Co's d orbitals hold 7.81 electrons, and dxy + dx²−y² − (dxz + dyz)/2 − dz² is −0.01, with z along the axis of Vzz. These counts move charge from anions to cations, so they compare only between sites with like neighbours, and to about 0.03 electron. A positive imbalance makes Vzz more positive, but uneven p orbitals, which aren't counted, often outweigh it.", "At La1, La2, Sn and Si, a coarser mesh of k-points may change the gradient by up to a quarter, or by 0.04 × 10²¹ V/m² where it is small.", "The remaining notes are on the crystal's structure and ground state.", "The magnetic order is undecided, since the lowest states are too close to rank with confidence."]}, "run_times": {"this_property": ["r²SCAN single point with electric field gradients, 2 runs (6 atoms, spin-polarised): 50 s (1,372 k-points) and 83 s (2,904 k-points) on 16 vCPUs (AMD EPYC).", "r²SCAN single point (6 atoms, 800 k-points, spin-polarised): 2.7 min on 4 vCPUs (Intel Xeon).", "Together these used 46 vCPU-minutes."]}}